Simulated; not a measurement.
{"property": "capture of carriers at a defect's level", "host": "α-Al₂O₃", "formula": "Al2O3", "space_group": "R-3c", "defect": "C on a site of Al next to Mg on a site of Al", "symbol": "C_Al–Mg_Al", "level": "(0/-1)", "series": ["Capture at the levels of C_Al–Mg_Al in α-Al₂O₃", "Capture at the (0/-1) level of C_Al in α-Al₂O₃, alone and with a neighbouring defect", "Capture at the (0/-1) level of Mg_Al in α-Al₂O₃, alone and with a neighbouring defect"], "method": "Every value is calculated by DFT, and not measured, in our plane-wave PAW DFT code. Each is under its method's name: the screened hybrid HSE06; DD-r²SCAN, which is r²SCAN with a share of 1/ε∞ = 0.322 of unscreened exact exchange; the middle-range hybrid HISS; or plain r²SCAN, whose gap is too narrow. The cell has 190 sites, on r²SCAN's lattice, with one mean-value k-point and smooth cutoffs centred on 510 eV (HSE06 and HISS) and 540 eV (DD-r²SCAN and r²SCAN). Each charge's start came from a search of many sites, shapes and spins in r²SCAN and HSE06, on an earlier build. HSE06 relaxed those starts. To find two states that a downhill path joins, one charge's structure is then given the other charge and relaxed. Each method relaxed both states at those spins, and followed each along the line through the minima, with closed shells kept unpolarised. Lower electronic states were searched for at both minima's structures, and not at the other points. The points take a looser SCF tolerance than the default, which moved a test's energy by under 0.2 meV. Where the carrier leaves its orbital on the defect, the difference of the two curves is extended as a straight line. Levels have Kumagai and Oba's correction (Phys. Rev. B 89, 195205), and count from that method's own band edges. The ions beyond the cell are added, as a second vibration that a point charge displaces, to the relaxation energies, Huang–Rhys factors, light, barriers and cross-sections. Cross-sections follow Alkauskas, Yan and Van de Walle (Phys. Rev. B 90, 075202), on each method's anharmonic curves. All take HSE06's electron–phonon coupling with the bands within 26 meV of the edge, uncorrected for the cell's charge, and a point charge's Sommerfeld factor at HSE06's harmonic mean mass. That analysis is by our own code. There is no spin–orbit coupling, dispersion term, vibrational entropy or narrowing of the gap by vibrations.", "lab_check": {"result": "This kind missed most of the marks that were set before it was compared with measurements. Only its levels passed. The figures are HSE06's, mostly for Si, Ge and GaN, and no gate oxide or silicon nitride was checked.", "levels": "Passed in HSE06 and DD-r²SCAN, and missed in the other two. 55 of 57 were found, and missed by 0.13 eV on average (10% of the gap), and by up to 0.67. DD-r²SCAN's missed by 0.13, HISS's by 0.18 and r²SCAN's by 0.28. Differences within a host missed by 0.14 eV, which is 90% of their mean size, though those over 0.2 eV had the right sign in 93% of pairs. The only three in oxides (Ga₂O₃ and ZnO) were all about 0.4 eV too shallow (34 to 71% of their depth). HSE06's gaps of GaN and AlN are 8% too narrow, and the other hybrids' 5 to 16% too wide. Oxides' gaps may be further off.", "relaxation_energies": "Missed. 20 were too large by 0.17 eV on average (53% of the measured mean), as an offset and not a factor, and the other hybrids' were larger still. In GaN about 0.07 eV of that comes from how the measured ones are defined. Changes within a host were good to 28%, and those over 0.1 eV had the right sign in 96% of pairs. Ten phonon energies were 37% too low, largely as they leave out the ions beyond the cell.", "light": "Missed. All 16 energies were too low, by 0.45 eV on average (17%; DD-r²SCAN's missed by 12% and HISS's by 11%) and by up to 1.3 in ZnO, though changes over 0.2 eV within a host all had the right sign. Ten widths in GaN were within 11% on average, but their order was unreliable.", "cross_sections": "Missed badly. 30 of 44 got a value. The 16 that release under three times their relaxation energy were off by a median factor of 10, and by up to 10⁵. The other 14 were off by a median factor of about 6,000, and by up to 10¹⁰ or more, nearly all too low, as were all 7 at attractive centres.", "barriers": "Missed. The cross-sections' own had a value for only 11, which missed by 0.02 eV on average, or as much as their size. Of the 16 classical barriers on the curves, 8 were under 0.1 eV, and the rest were 0.12 to 2.3 eV. So a high barrier or a small cross-section here doesn't show that the real capture is slow."}, "known_error": "A random sample, of 69 levels of 25 defects, was repeated in HSE06 in a cell about twice as large, at one k-point. In gaps over 2 eV the levels moved by 0.3% of the gap on average, the relaxation energies by 1.5% of their mean and the barriers by 5% of theirs. In narrower gaps those were 1.3%, 7% and 27%, the last mostly in a few cases. Cross-sections typically moved under twofold, but at worst by over 10⁵ (in Ge). By the later, fuller set of those repeats, about one in nine distances between the minima, and one in seven Huang–Rhys factors, moved by 10% or more. Searching 26 crossings in all coordinates changed their barriers by about 20% of their mean, and lowered 5 by over 0.1 eV. In a small cell, VASP's HSE06 repeated 172 sums of the two relaxation energies to 0.3% of their mean in the wider gaps, and to 0.5% in the narrower. In one more it ended in another electronic state, and was 55% higher. A barrier that rests on an extended curve is rough. Searching 61 defects again, with three times the random moves, found a lower state at 7 of their 183 stable charges (4%).", "definitions": "Q is the mass-weighted distance along the straight line from the higher charge's minimum (x = 0) to the lower's (x = 1). A charge's relaxation energy is its energy at the other's structure above its own minimum. Its phonon energy is from the cell's curvature along Q about that minimum, and its Huang–Rhys factor counts the phonons in its relaxation. A barrier on the curves is the least classical energy at which the two states meet, with the carrier at its band's edge. Tunnelling or a crossing off the line can make a real activation energy far lower, and a repulsive centre's field adds to it. Marcus's is (released − λ)²/4λ, for the mean relaxation energy λ, where the two are within twofold. A capture is inverted if it releases more than the final charge's relaxation energy. Light's energies are vertical ones, between the level and that band's edge. They're given where they lie in the gap and both charges keep the carrier on the defect, and don't show that it glows. A width is at half height, for a Gaussian. It takes one vibration along the line for all those in the cell, and so is narrower than they would give wherever soft and stiff ones both take part. A cross-section is for direct capture by many phonons alone, into one final structure, and is the coefficient over √(3kT/m), with the density-of-states mass. It leaves out capture through excited or hydrogen-like states, other vibrations, Auger capture and light, so a real one can be far larger. The carrier is taken to be in its band, though many oxides trap holes by themselves. A host's atom between the sites, with an empty site beside it, has sometimes just swung aside by about 1 Å, with its bonds whole. A small v is a vacancy.", "band_gap_eV": {"HSE06": 8.11, "DD-r²SCAN": 10.15, "HISS": 9.45, "r²SCAN": 7.15}, "level_above_valence_band_eV": {"HSE06": 5.21, "DD-r²SCAN": 6.16, "HISS": 5.8, "r²SCAN": 4.26}, "distance_between_the_minima_u½Å": {"HSE06": 1.55, "DD-r²SCAN": 1.57, "HISS": 1.54, "r²SCAN": 1.56}, "longest_move_of_an_atom_Å": {"HSE06": 0.2, "DD-r²SCAN": 0.2, "HISS": 0.19, "r²SCAN": 0.21}, "part_of_each_relaxation_energy_from_ions_beyond_the_cell_eV": 0.39, "states": [{"charge": 0, "net_spin_μB": 0, "structure_in_HSE06": "One C lies 0.85 Å from a 6-fold site of Al, with 3 O at 1.27 to 1.31 Å. One Mg lies on a 6-fold site of Al, with 6 O at 1.93 to 2.10 Å. Those two atoms are 2.93 Å apart.", "relaxation_energy_eV": {"HSE06": 2.17, "DD-r²SCAN": 2.37, "HISS": 2.32, "r²SCAN": 2.08}, "phonon_energy_meV": {"HSE06": 81, "DD-r²SCAN": 84, "HISS": 84, "r²SCAN": 81}, "Huang_Rhys_factor": {"HSE06": 25.0, "DD-r²SCAN": 27.0, "HISS": 27.0, "r²SCAN": 25.0}}, {"charge": -1, "net_spin_μB": 1, "structure_in_HSE06": "One C lies 0.65 Å from a 6-fold site of Al, with 3 O at 1.37 to 1.40 Å. One Mg lies on a 6-fold site of Al, with 6 O at 1.94 to 2.10 Å. Those two atoms are 2.95 Å apart.", "relaxation_energy_eV": {"HSE06": 1.84, "DD-r²SCAN": 2.0, "HISS": 1.95, "r²SCAN": 1.85}, "phonon_energy_meV": {"HSE06": 77, "DD-r²SCAN": 80, "HISS": 80, "r²SCAN": 76}, "Huang_Rhys_factor": {"HSE06": 22.0, "DD-r²SCAN": 24.0, "HISS": 23.0, "r²SCAN": 23.0}}], "electron_capture": {"reaction": "C_Al–Mg_Al(0) + e⁻ → C_Al–Mg_Al(-1)", "centre": "neutral", "energy_released_eV": {"HSE06": 2.9, "DD-r²SCAN": 3.99, "HISS": 3.64, "r²SCAN": 2.89}, "Marcus's_barrier_eV": {"HSE06": 0.1, "DD-r²SCAN": 0.37, "HISS": 0.26, "r²SCAN": 0.11}, "emitted_light_eV": {"HSE06": 1.07, "DD-r²SCAN": 1.99, "HISS": 1.69, "r²SCAN": 1.04}, "its_width_at_0_K_eV": {"HSE06": 0.78, "DD-r²SCAN": 0.82, "HISS": 0.82, "r²SCAN": 0.79}, "absorbed_light_that_frees_the_carrier_eV": {"HSE06": 5.07, "DD-r²SCAN": 6.36, "HISS": 5.96, "r²SCAN": 4.98}, "direct_multiphonon_cross_section_at_300_K_cm²": {"HSE06": 4.2e-16, "DD-r²SCAN": 7.7e-20, "HISS": 2.4e-18, "r²SCAN": 5.2e-16}, "its_range_among_the_hybrids_in_decades": 3.7, "in_HSE06": {"coupling_eV_per_u½Å": 0.11, "coupling_taken_at": "C_Al–Mg_Al(-1)", "Sommerfeld_factor_at_300_K": 1.0, "coefficient_at_300_K_cm³_per_s": 8e-09, "cross_section_cm²": {"150 K": 5.1e-16, "450 K": 4.9e-16}, "its_activation_energy_near_300_K_eV": 0.0}}, "hole_capture": {"reaction": "C_Al–Mg_Al(-1) + h⁺ → C_Al–Mg_Al(0)", "centre": "attractive", "energy_released_eV": {"HSE06": 5.21, "DD-r²SCAN": 6.16, "HISS": 5.8, "r²SCAN": 4.26}, "Marcus's_barrier_eV": {"HSE06": 1.28, "DD-r²SCAN": 1.8, "HISS": 1.57, "r²SCAN": 0.67}, "emitted_light_eV": {"HSE06": 3.04, "DD-r²SCAN": 3.78, "HISS": 3.48, "r²SCAN": 2.18}, "its_width_at_0_K_eV": {"HSE06": 0.97, "DD-r²SCAN": 1.03, "HISS": 1.03, "r²SCAN": 0.91}, "absorbed_light_that_frees_the_carrier_eV": {"HSE06": 7.05, "DD-r²SCAN": 8.16, "HISS": 7.76, "r²SCAN": 6.11}, "doubts_on_the_cross_section": "With the coupling at C_Al–Mg_Al(-1) instead, HSE06 gives 2.4e-22 cm². An attractive centre often captures much faster through its hydrogen-like states.", "direct_multiphonon_cross_section_at_300_K_cm²": {"HSE06": "under 1e-24", "DD-r²SCAN": "under 1e-24", "HISS": "under 1e-24", "r²SCAN": 7.1e-22}, "in_HSE06": {"coupling_eV_per_u½Å": 0.0016, "coupling_taken_at": "C_Al–Mg_Al(0)", "Sommerfeld_factor_at_300_K": 15.0}}, "agreement_between_methods": {"the_level_lies": {"in the gap's upper half": "HSE06, DD-r²SCAN, HISS and r²SCAN"}, "the_lower_barrier_on_the_curves_is": {"the electron's": "HSE06, DD-r²SCAN, HISS and r²SCAN"}, "the_electron's_capture_is": {"inverted": "HSE06, DD-r²SCAN, HISS and r²SCAN"}, "the_hole's_capture_is": {"inverted": "HSE06, DD-r²SCAN, HISS and r²SCAN"}, "range_of_λ_among_the_hybrids_as_percent_of_its_mean": 9}, "atoms_in_HSE06": {"orbital_that_takes_the_carrier": "By Löwdin's projections at x = 0.5 and one k-point, which can make like atoms differ, it has 59% on C1 (mostly p), 10% on O1 (mostly p), 9% on O2 (mostly p) and 8% on O3 (mostly p), and 1% on the half of the atoms that is furthest from the defect.", "bonds_and_near_distances_that_change_most_Å_from_0_to_-1": ["O1–Al2 2.318 → 2.126", "O2–Al1 2.302 → 2.142", "O1–Al4 2.231 → 2.082", "Al5–O2 2.365 → 2.232", "O3–Al3 2.191 → 2.079", "O2–C1 1.289 → 1.398"], "columns": "atom | place at x = 0, in Å from the defect's middle | move to x = 1, in Å | moments at x = 0 and 1, in μB | Bader charges likewise", "nearest_atoms": ["C1 | 1.23 -0.69 -0.39 | -0.01 0.02 -0.20 | 0.00 0.57 | 2.40 1.67", "Mg1 | -1.23 0.69 0.39 | 0.03 0.01 -0.01 | 0.00 0.01 | 1.75 1.75", "O1 | 0.63 0.42 -0.41 | 0.02 0.13 0.04 | 0.00 0.09 | -1.40 -1.44", "O2 | 0.57 -1.80 -0.35 | -0.11 -0.02 0.03 | 0.00 0.09 | -1.41 -1.44", "O3 | 2.54 -0.72 -0.35 | 0.06 -0.04 0.02 | 0.00 0.08 | -1.43 -1.45", "O4 | -2.20 2.15 -0.44 | 0.00 0.00 0.00 | 0.00 0.00 | -1.72 -1.72", "O5 | -1.94 -0.90 -0.45 | -0.01 0.02 0.01 | 0.00 0.00 | -1.72 -1.72", "O6 | -2.71 0.71 1.83 | 0.00 0.01 0.00 | 0.00 0.00 | -1.72 -1.72", "O7 | -0.42 1.98 1.80 | -0.01 0.01 0.02 | 0.00 0.00 | -1.72 -1.72", "O8 | -0.47 -0.62 1.83 | -0.01 0.02 0.02 | 0.00 0.00 | -1.72 -1.72", "Al1 | -1.29 -2.01 0.98 | 0.05 0.02 -0.02 | 0.00 0.01 | 2.58 2.58", "Al2 | 1.21 2.15 1.02 | -0.02 -0.06 -0.03 | 0.00 0.01 | 2.58 2.58", "Al3 | 3.59 -2.11 0.98 | -0.03 0.03 -0.02 | 0.00 0.01 | 2.58 2.58", "Al5 | -1.26 -1.97 -1.84 | 0.06 0.01 0.04 | 0.00 0.01 | 2.58 2.58"]}, "curves_in_HSE06": {"columns": "x | Q in u½Å | the cell's energy in eV above its own minimum, of C_Al–Mg_Al(0) | of C_Al–Mg_Al(-1). Brackets mark a point that the curve leaves out, as one charge's electrons are changing their state there or before it, and a dash one that wasn't obtained.", "points": ["-1.18 | -1.83 | 2.591 | (5.327)", "-0.86 | -1.33 | 1.394 | 4.070", "-0.56 | -0.87 | 0.598 | 3.051", "-0.27 | -0.42 | 0.142 | 2.178", "0.00 | 0.00 | 0.000 | 1.440", "0.25 | 0.39 | 0.118 | 0.859", "0.50 | 0.77 | 0.466 | 0.400", "0.75 | 1.16 | 1.028 | 0.104", "1.00 | 1.55 | 1.777 | 0.000", "1.29 | 2.00 | 2.843 | 0.147", "1.59 | 2.46 | 4.079 | 0.599", "1.90 | 2.95 | 5.502 | 1.389", "2.25 | 3.48 | 7.166 | 2.579"]}, "host_crystal": {"primitive_cell_Å": ["-4.7596 0.0000 0.0000", "2.3798 -4.1219 0.0000", "-2.3798 1.3740 4.3321"], "supercell_matrix": [[-2, -3, -1], [0, 2, -1], [3, 0, -1]], "nearest_image_Å": 12.7, "means_over_directions_in_r²SCAN": {"optical_permittivity": 3.1, "static_permittivity": 10.1, "mean_longitudinal_optical_phonon_meV": 108}, "masses_of_one_band_and_valley_in_HSE06": {"electron": {"density_of_states": 0.38, "harmonic_mean": 0.38}, "hole": {"density_of_states": 2.1, "harmonic_mean": 0.9}}}, "run_times": ["HSE06 relaxation and search for lower electronic states in our DFT code, 3 runs (190 atoms): 22 to 24 s each on one H100.", "HSE06 in our DFT code: both charges' relaxations, the points of both curves, and the searches for lower electronic states (190 atoms): 157 s on one H100.", "HSE06 relaxation of the perfect supercell, and band edges in the primitive cell, in our DFT code (190 atoms): 22 s on one H200.", "HSE06 electron–phonon couplings with the band edges in our DFT code (190 atoms): 117 s on one H100.", "DD-r²SCAN in our DFT code: both charges' relaxations, the points of both curves, and the searches for lower electronic states (190 atoms): 188 s on one H100.", "DD-r²SCAN relaxation of the perfect supercell, and band edges in the primitive cell, in our DFT code (190 atoms): 14 s on one H200.", "HISS in our DFT code: both charges' relaxations, the points of both curves, and the searches for lower electronic states (190 atoms): 188 s on one H100.", "HISS relaxation of the perfect supercell, and band edges in the primitive cell, in our DFT code (190 atoms): 28 s on one H200.", "r²SCAN in our DFT code: both charges' relaxations, the points of both curves, and the searches for lower electronic states (190 atoms): 1,144 s on 32 vCPUs (Intel Xeon Platinum 8259CL).", "r²SCAN relaxation of the perfect supercell, and band edges in the primitive cell, in our DFT code (190 atoms): 12 s on 32 vCPUs (AMD EPYC)."]}